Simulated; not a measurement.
{"formula": "Sr2B5O9(OH)", "space_group": "P2_1/c", "property": "refractive index and optical absorption", "method": {"name": "r²SCAN by independent particles, moved to HSE06's gap, without excitons, local fields, phonons or spin–orbit coupling", "program": "dft", "known_error": "In our tests on 54 crystals with direct gaps over 1.2 eV, it missed the refractive index measured below the gap by 3% on average, while Abbe numbers were about a quarter too high, and absorption near the edge was often only half the measured."}, "notes": ["The onsets share the error of HSE06's gap. In our tests on 19 crystals other than halides to which it gave over 6 eV, HSE06 missed the measured gap, mostly an edge of absorption, by 0.65 eV on average, and was usually too narrow.", "The remaining notes are on the crystal's structure and ground state.", "The gap in r²SCAN is typically 20 to 30% too narrow, by our tests."], "values": {"refractive_index_at_long_wavelengths": 1.61, "electronic_permittivity": 2.59, "refractive_index_at_589_nm": 1.62, "refractive_index_at_589_nm_by_polarisation": {"along b": 1.59, "along a": 1.63, "perpendicular to the ab plane": 1.64}, "birefringence_at_long_wavelengths": 0.044, "birefringence_at_589_nm": 0.046, "abbe_number": 81, "onset_of_direct_absorption_at_1_per_μm_eV": 7.03, "onset_above_band_gap_eV": 0.43, "onset_of_direct_absorption_at_10_per_μm_eV": 8.38, "direct_absorption_at_589_nm_per_μm": 0, "efficiency_of_an_ideal_solar_cell_0.5_μm_thick_by_direct_absorption_percent": 0.0}, "structure": {"cell": {"a": 6.493, "b": 8.415, "c": 14.206, "beta": 94.39}, "sites": [["Sr", "4e", 0.0211, 0.1581, 0.1087], ["Sr", "4e", 0.4517, 0.5018, 0.2262], ["H", "4e", 0.0863, 0.5135, 0.0634], ["B", "4e", 0.0342, 0.659, 0.6849], ["B", "4e", 0.0732, 0.0548, 0.3202], ["B", "4e", 0.3061, 0.2242, 0.8931], ["B", "4e", 0.3138, 0.6844, 0.5658], ["B", "4e", 0.4595, 0.2042, 0.0623], ["O", "4e", 0.0601, 0.6822, 0.2211], ["O", "4e", 0.0629, 0.045, 0.6198], ["O", "4e", 0.1192, 0.6474, 0.5854], ["O", "4e", 0.1459, 0.5445, 0.7447], ["O", "4e", 0.1823, 0.113, 0.8344], ["O", "4e", 0.2538, 0.1119, 0.3758], ["O", "4e", 0.298, 0.1852, 0.9947], ["O", "4e", 0.3409, 0.7083, 0.4706], ["O", "4e", 0.4303, 0.2132, 0.1537], ["O", "4e", 0.473, 0.7005, 0.6326]], "relaxed_in": "r²SCAN", "starting_structure": "a measured one from the Crystallography Open Database"}, "ground_state": {"method": "r²SCAN", "program": "dft", "energy_above_hull_meV_per_atom": 0, "magnetic_order": "none"}, "notes_on_the_results": {"notes": ["Every transition is moved up by 1.16 eV, which makes the least direct gap 6.62 eV, as in HSE06. The band gap in HSE06 is 6.60 eV, and without phonons nothing is absorbed between the two.", "The transition across r²SCAN's least direct gap, at Γ, is weak: its Kane energy 2|p|²/m is 0.03 eV, as a mean over polarisations. The first transition at that point whose mean Kane energy is 1 eV or more lies 1.06 eV higher.", "Direct absorption that is under 1 per μm, but can still matter in a thick piece, begins at the least direct gap of 6.62 eV.", "Some polarisation reaches 1 per μm at 6.98 eV, and at 7.13 eV all of them do, a spread of 0.15 eV. The first polarisation lies nearly perpendicular to the bc plane and the last at 14° from c, 81° apart.", "Up to 14 eV, the mean ε₂, smoothed by 0.1 eV, has a peak of 2.6 at 11.8 eV."]}, "run_times": {"this_property": ["HSE06 single point with band energies (72 atoms, 8 k-points, bands at 4 k-points): 22 s on 32 vCPUs (AMD EPYC).", "r²SCAN single point with independent-particle optics (72 atoms, 24 k-points, 12-point k-mesh for the optics, 414 bands, k·p interpolation between the k-points): 74 s on 16 vCPUs (AMD EPYC).", "r²SCAN single point with independent-particle optics (72 atoms, 24 k-points, 1 k-point for the optics, 160 empty bands): 41 s on 16 vCPUs (AMD EPYC).", "Together these used 42 vCPU-minutes."]}}